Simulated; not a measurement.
{"formula": "TiCr2Mn", "space_group": "F-43m", "property": "relaxed structure and formation energy", "method": {"name": "r²SCAN", "program": "dft", "known_error": "On magnetic metals in our tests, it missed measured formation enthalpies by 0.08 eV per atom and volumes by 2% on average. Its competing phases and elements may have used any of our builds. Put on one zero, their energies agreed within 0.13 meV per atom in nine of ten, but about one magnetic run in fifty ended in another state."}, "notes": ["A learned potential took the relaxation's first steps, and DFT finished it. No distortion of lower symmetry was looked for, except any that an order of spins or orbitals brings, so the crystal may be unstable against one.", "The hull is built from a list of measured and predicted phases of these elements, in the same method. Most of those were relaxed by a learned potential and then loosely by DFT, which in a few left the potential's cell as it was.", "In our tests the cohesive energies of 22 transition metals missed by 0.4 eV per atom on average, and a compound carries its elements' errors in proportion.", "The states at the Fermi level are averaged over about 0.1 eV.", "A label such as Cr1 counts that element's sites, in the structure's order.", "Our list of phases has no other structure of this formula, so none was compared.", "r²SCAN puts the magnetic metals Cr, Fe and Co too low in energy beside many of their compounds, so one that has been made can seem unstable, most of all where that element is among its competing phases. In our tests, the formation energies of CoSb, Co₂P, Zr₂Co, HfCo₂, FeGe, FeSi and Cr₃Si lay about 0.1 to 0.2 eV per atom above measured ones, but those of Pt's alloys with Cr or Fe (CrPt₃, FePt, FePt₃ and Fe₃Pt) lay about as far below.", "r²SCAN can give a metal moments that are too large, or that the real one lacks, and can choose the wrong order.", "r²SCAN's large moments on Cr made several metals' volumes over 5% too large in our tests."], "values": {"formation_energy_eV_per_atom": 0.04, "energy_above_hull_meV_per_atom": 102, "cohesive_energy_eV_per_atom": 3.68, "band_gap_eV": 0.0, "states_at_fermi_level_per_eV_per_atom": 0.78, "unenhanced_sommerfeld_coefficient_mJ_per_K2_per_mol_of_atoms": 1.84, "density_g_per_cm3": 6.46, "volume_Å3_per_atom": 13.29, "magnetic_order": "ferrimagnetic", "kind_of_order_is_decided_in_this_method": true, "net_moment_μB_per_formula_unit": 0.83, "dimensions_of_bonding": 3, "is_polar": false, "nearest_neighbours_Å": {"Cr–Cr": 2.58, "Ti–Cr": 2.58, "Ti–Mn": 2.58}, "neighbours": {"Ti": "10 Cr (4 at 2.58 and 6 at 2.98 Å) and 4 Mn at 2.58 Å", "Cr1": "4 Cr at 2.58 Å, 4 Mn at 2.58 Å and 6 Ti at 2.98 Å", "Cr2": "4 Cr at 2.58 Å, 4 Ti at 2.58 Å and 6 Mn at 2.98 Å", "Mn": "4 Ti at 2.58 Å and 10 Cr (4 at 2.58 and 6 at 2.98 Å)"}, "lowest_mixture_of_other_formulas": [{"formula": "TiMn", "space_group": "Pm-3m", "share_of_atoms": 0.5, "formation_energy_eV_per_atom": -0.124, "structure_is_by_analogy": true}, {"formula": "Cr", "share_of_atoms": 0.5}], "energy_above_that_mixture_meV_per_atom": 102}, "structure": {"cell": {"a": 5.969}, "sites": [["Ti", "4a", 0, 0, 0], ["Cr", "4b", 0.5, 0.5, 0.5], ["Cr", "4c", 0.25, 0.25, 0.25], ["Mn", "4d", 0.75, 0.75, 0.75]], "relaxed_in": "r²SCAN", "before_relaxation": {"source": "a calculated one from the Open Quantum Materials Database", "space_group": "F-43m", "cell": {"a": 5.788}, "sites": [["Ti", "4a", 0, 0, 0], ["Cr", "4b", 0.5, 0.5, 0.5], ["Cr", "4c", 0.25, 0.25, 0.25], ["Mn", "4d", 0.75, 0.75, 0.75]]}}, "notes_on_the_results": {"notes": ["The formation energy is relative to ω-Ti (lower in r²SCAN than its usual form), antiferromagnetic bcc Cr and antiferromagnetic δ-Mn (lower in r²SCAN than its usual form)."]}, "run_times": {"relaxation_and_ground_state": ["The learned potential PET-OMat, first guess at the structure, which DFT may not use (4 atoms): 10 s on 4 vCPUs (AMD EPYC).", "r²SCAN single point, 2 runs (4 atoms, spin-polarised): 12 s (6×6×6 k-mesh) and 58 s (8×8×8 k-mesh, light settings) on 4 vCPUs (AMD EPYC).", "r²SCAN relaxation (4 atoms, 9×9×9 k-mesh, spin-polarised, 7 steps): 17 s on 4 vCPUs (AMD EPYC).", "r²SCAN relaxation, 3 runs (spin-polarised): from 13 s (4 atoms, 16×16×16 k-mesh, 4 steps) to 19 s (8 atoms, 392 k-points, 8 steps) on 16 vCPUs (AMD EPYC), summing to 45 s.", "r²SCAN single point, 19 runs: from 6 s (4 atoms, 9×9×9 k-mesh, light settings) to 31 s (8 atoms, 432 k-points, spin-polarised, light settings) on 4 vCPUs (AMD EPYC), summing to 4.8 min.", "r²SCAN single point with band energies (4 atoms, 16×16×16 k-mesh, bands at 145 k-points, spin-polarised): 18 s on 4 vCPUs (AMD EPYC).", "Together these used 39 vCPU-minutes."]}}